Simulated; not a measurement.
{"formula": "BaAuBi", "space_group": "P-6m2", "property": "relaxed structure and formation energy", "method": {"name": "r²SCAN+rVV10", "program": "our DFT code"}, "notes": ["A learned potential took the relaxation's first steps, and DFT finished it. No distortion of lower symmetry was looked for, except any that an order of spins or orbitals brings, so the crystal may be unstable against one.", "The hull is built from a list of measured and predicted phases of these elements, in the same method. Most of those were relaxed by a learned potential and then loosely by DFT, which in a few left the potential's cell as it was.", "In our tests the cohesive energies of 22 transition metals missed by 0.4 eV per atom on average, and a compound carries its elements' errors in proportion.", "Without spin–orbit coupling, which lowers free atoms of Tl, Pb, Bi and Po, the cohesive energy is too high.", "The states at the Fermi level are averaged over about 0.1 eV.", "The formation energy is relative to bcc Ba, fcc Au and rhombohedral Bi."], "values": {"formation_energy_eV_per_atom": -0.892, "energy_above_hull_meV_per_atom": 27, "cohesive_energy_eV_per_atom": 3.75, "band_gap_eV": 0.0, "states_at_fermi_level_per_eV_per_atom": 0.09, "unenhanced_sommerfeld_coefficient_mJ_per_K2_per_mol_of_atoms": 0.22, "density_g_per_cm3": 9.23, "volume_Å3_per_atom": 32.57, "magnetic_order": "none", "formation_energy_with_spin_orbit_eV_per_atom": -0.875, "band_gap_with_spin_orbit_eV": 0.0, "states_at_fermi_level_with_spin_orbit_per_eV_per_atom": 0.04, "dimensions_of_bonding": 3, "is_polar": false, "nearest_neighbours_Å": {"Au–Bi": 2.81, "Ba–Au": 3.68}, "neighbours": {"Ba": "6 Au at 3.68 Å and 6 Bi at 3.68 Å", "Au": "3 Bi at 2.81 Å and 6 Ba at 3.68 Å", "Bi": "3 Au at 2.81 Å and 6 Ba at 3.68 Å"}, "lowest_mixture_of_other_formulas": [{"formula": "Ba3Au4Bi2", "space_group": "C2/m", "share_of_atoms": 0.643, "formation_energy_eV_per_atom": -0.825, "structure_is_from": "Alexandria"}, {"formula": "Ba2Bi3", "space_group": "Immm", "share_of_atoms": 0.238, "formation_energy_eV_per_atom": -0.952, "structure_is_from": "the Materials Project"}, {"formula": "BaAu2Bi2", "space_group": "P2_1/m", "share_of_atoms": 0.119, "formation_energy_eV_per_atom": -0.57, "structure_is_by_analogy": true}], "energy_above_that_mixture_meV_per_atom": -67}, "measured": ["Measured on BaBiAu (P63/mmc): volume 31.84 Å³/atom (diffraction)."], "structure": {"cell": {"a": 4.87, "c": 4.758}, "sites": [["Ba", "1a", 0, 0, 0], ["Au", "1d", "1/3", "2/3", 0.5], ["Bi", "1f", "2/3", "1/3", 0.5]], "relaxed_in": "r²SCAN+rVV10", "before_relaxation": {"source": "a calculated one from the Alexandria database", "space_group": "P-6m2", "cell": {"a": 4.949, "c": 4.858}, "sites": [["Ba", "1a", 0, 0, 0], ["Au", "1d", "1/3", "2/3", 0.5], ["Bi", "1f", "2/3", "1/3", 0.5]]}}, "notes_on_the_results": {"notes": ["The values with spin–orbit coupling rest on a further run, with no atom moved. All the others leave it out. In our tests on six compounds, our DFT code and VASP differed by 0.01 eV per atom on average in the coupling's effect on the formation energy. The states vary steeply with energy near the Fermi level, so their average can be far from the density at that level itself.", "The crystal lies 27 meV per atom above another structure of this formula, in space group P6_3/mmc. That structure has a formation energy of −0.918 eV per atom and 32.3 Å³ per atom, and is listed with 6 atoms in its primitive cell. On its own mesh of k-points, that structure's gap is zero in r²SCAN+rVV10.", "No lower state came from starting with parallel spins.", "Its electrons could fill whole bands, but these overlap the next by at least 0.88 eV."], "on_the_method": {"known_error": "On compounds with a large volume per atom in our tests, it missed measured formation enthalpies by 0.06 eV per atom and volumes by 1.7% on average. Its competing phases and elements may have used any of our builds. Put on one zero, their energies agreed within 0.13 meV per atom in nine of ten, but about one magnetic run in fifty ended in another state."}}, "run_times": {"relaxation_and_ground_state": ["The learned potential PET-MAD, first guess at the structure, which DFT may not use (3 atoms): 15 s on 4 vCPUs (AMD EPYC).", "Our DFT code, r²SCAN+rVV10 single point, 4 runs (3 atoms): from 5 s (392 k-points, light settings) to 12 s (392 k-points, spin-polarised, light settings) on 4 vCPUs (AMD EPYC), summing to 36 s.", "Our DFT code, r²SCAN+rVV10 relaxation (3 atoms, 8×8×8 k-mesh, 4 steps): 14 s on 4 vCPUs (AMD EPYC).", "Our DFT code, r²SCAN+rVV10 relaxation (3 atoms, 14×14×14 k-mesh, 4 steps): 11 s on 16 vCPUs (AMD EPYC).", "Our DFT code, r²SCAN+rVV10 single point with band energies (3 atoms, 8×8×8 k-mesh, bands at 200 k-points): 14 s on 4 vCPUs (AMD EPYC).", "Our DFT code, r²SCAN+rVV10 single point with density of states (3 atoms, 12×12×12 k-mesh): 24 s on 4 vCPUs (AMD EPYC).", "Our DFT code, r²SCAN+rVV10+SOC single point with density of states (3 atoms, 12×12×12 k-mesh): 23 s on 16 vCPUs (AMD EPYC).", "Together these used 16 vCPU-minutes."]}}